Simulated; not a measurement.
{"formula": "ScAsO4", "space_group": "I4_1/amd", "property": "Seebeck coefficient against doping and temperature", "of": {"carriers": "holes"}, "method": {"name": "Boltzmann equation at a constant relaxation time, on r²SCAN's bands with spin–orbit coupling", "program": "The DFT code and BoltzTraP2 26.3.1"}, "notes": ["BoltzTraP2 interpolated the bands from 124 k-points that symmetry leaves distinct, and misses further points near the edges by about 1 meV.", "Each mass is that of one parabolic band with as many holes and the same conductivity or Seebeck coefficient.", "The values without an axis are for grains of all orientations side by side.", "While one sign of carrier conducts, the coefficient depends on how the relaxation time changes with energy, and not on its length. The second set of values has scattering in proportion to the density of states, which in doped crystals missed measurements by more, nearly always falling short, and sometimes had the wrong sign.", "Doping only moves the Fermi level in the static crystal's bands, which is crude at 10²¹ per cm³. Phonon drag and polarons are left out, and whether the crystal can be so doped or so heated isn't calculated.", "The remaining notes are on the crystal's structure and ground state.", "The gap in r²SCAN is typically 20 to 30% too narrow, by our tests."], "caution": "Some of these results are doubtful; see the notes after them.", "values": {"net_doping_per_cm3": [1e+18, 1e+19, 1e+20, 1e+21], "seebeck_coefficient_microvolt_per_K": {"300 K": [679, 481, 289, 139], "600 K": [802, 604, 408, 223], "900 K": [859, 660, 463, 269]}, "seebeck_coefficient_with_scattering_by_density_of_states_microvolt_per_K": {"300 K": [605, 407, 213, 60], "600 K": [709, 511, 315, 139], "900 K": [777, 579, 382, 195]}, "seebeck_coefficient_by_axis_microvolt_per_K": {"a": {"300 K": [670, 472, 280, 130], "600 K": [786, 587, 391, 206], "900 K": [841, 643, 445, 252]}, "c": {"300 K": [730, 533, 338, 174], "600 K": [859, 660, 463, 271], "900 K": [901, 703, 505, 307]}}, "conductivity_over_relaxation_time_1e18_per_ohm_m_s": {"300 K": [0.01, 0.1, 1.0, 9.8], "600 K": [0.0093, 0.093, 0.93, 8.9], "900 K": [0.0082, 0.081, 0.81, 7.9]}, "conductivity_over_relaxation_time_by_axis_1e18_per_ohm_m_s": {"a": {"300 K": [0.013, 0.13, 1.3, 12], "600 K": [0.011, 0.11, 1.1, 9.9], "900 K": [0.0087, 0.087, 0.86, 8.2]}, "c": {"300 K": [0.0046, 0.046, 0.48, 5.9], "600 K": [0.0064, 0.064, 0.65, 6.9], "900 K": [0.0071, 0.071, 0.71, 7.3]}}, "fermi_level_below_the_valence_band_top_eV": {"300 K": [-0.14, -0.08, -0.01, 0.07], "600 K": [-0.34, -0.22, -0.1, 0.03], "900 K": [-0.57, -0.4, -0.22, -0.03]}, "conductivity_mass_in_electron_masses": {"300 K": [2.7, 2.7, 2.7, 2.9], "600 K": [3.0, 3.0, 3.0, 3.2], "900 K": [3.5, 3.5, 3.5, 3.6]}, "seebeck_mass_in_electron_masses": {"300 K": [4.2, 4.2, 4.3, 5.5], "600 K": [5.5, 5.5, 5.5, 5.8], "900 K": [5.6, 5.6, 5.7, 5.7]}, "highest_power_factor_over_relaxation_time_1e10_W_per_m_K2_s": {"300 K": 19, "600 K": 44, "900 K": 57}, "doping_at_that_power_factor_per_cm3": {"300 K": 1e+21, "600 K": 1e+21, "900 K": 1e+21}, "seebeck_coefficient_at_that_power_factor_microvolt_per_K": {"300 K": 139, "600 K": 223, "900 K": 269}, "gap_of_these_bands_eV": 4.7}, "structure": {"origin_choice": 2, "cell": {"a": 6.725, "c": 6.119}, "sites": [["Sc", "4a", 0, 0.75, 0.125], ["As", "4b", 0, 0.25, 0.375], ["O", "16h", 0, 0.0631, 0.1918]], "relaxed_in": "r²SCAN", "starting_structure": "a calculated one from the Materials Project"}, "ground_state": {"method": "r²SCAN", "program": "dft", "energy_above_hull_meV_per_atom": 0, "magnetic_order": "none"}, "notes_on_the_results": {"notes": ["The bands have a gap of 4.70 eV, against a gap of 4.70 eV without spin–orbit coupling.", "Within 0.3 eV of their top, the valence bands have maxima at Γ (one valley), at the zone-boundary point k = (0.5, 0, 0.5) (4 valleys, 0.08 eV lower), at a point near k = (0.2, 0, 0.39) (2 valleys, 0.17 eV lower) and at a point near k = (0.01, 0, 0.44) (2 valleys, 0.19 eV lower). Here k is in the reciprocal axes of the conventional cell. Valleys with a barrier of under 15 meV between them count as one.", "The highest power factor is sought among the dopings of 10¹⁷ to 10²¹ per cm³ that give the coefficient the carriers' own sign, and leave the Fermi level within 0.5 eV of the gap. At 300, 600 and 900 K it is still rising at one of those limits."], "on_the_method": {"known_error": "In our only tests with gaps over 1 eV in r²SCAN, on three oxides and TiCoSb, whose gaps reach 2.2 eV, it fell short of all 14 measured coefficients, typically by a third."}}, "run_times": {"this_property": ["r²SCAN+SOC single point with band energies, 2 runs (12 atoms, 4×4×4 k-mesh): 8 s (bands at 16 k-points) and 15 s (bands at 36 k-points) on 4 vCPUs (AMD EPYC 9R45).", "r²SCAN+SOC single point with band energies (12 atoms, 4×4×4 k-mesh, bands at 100 k-points): 3 s on one H100 GPU.", "BoltzTraP2, band interpolation and Boltzmann transport (12 atoms, 14 bands, 124 irreducible k-points): 9 s on 4 vCPUs (Intel Xeon).", "BoltzTraP2, band interpolation and search for valleys (12 atoms, 14 bands, 124 irreducible k-points): 3 s on 4 vCPUs (Intel Xeon).", "Together these used 2.3 vCPU-minutes and 3 s of an H100."]}}